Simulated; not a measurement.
{"formula": "CdC4N2H4Cl2", "space_group": "C2/m", "property": "band gap under pressure", "method": {"name": "r²SCAN+rVV10, from cells of slightly less and more volume with the shape and atoms relaxed, at 0 K", "program": "dft", "known_error": "In our tests of r²SCAN on nine mostly stiff crystals without moments, the gap's dE/d ln V was on average 1.0 eV from the measured one and its dE/dP 7 meV per GPa, though a soft crystal's error per GPa can be many times that."}, "notes": ["Its molecules, chains or layers are only weakly bound to one another, so the modulus, and any slope per GPa, is rough.", "The remaining notes are on the crystal's structure and ground state.", "The gap in r²SCAN+rVV10 is typically 20 to 30% too narrow, by our tests."], "caution": "Some of these results are doubtful; see the notes after them.", "structure": {"cell": {"a": 11.722, "b": 7.524, "c": 3.725, "beta": 94.37}, "sites": [["Cd", "2a", 0, 0, 0], ["C", "8j", 0.0912, 0.4078, 0.9104], ["N", "4g", 0, 0.3164, 0], ["H", "8j", 0.1647, 0.3332, 0.8348], ["Cl", "4i", 0.1578, 0, 0.537]], "relaxed_in": "r²SCAN+rVV10", "starting_structure": "a measured one from the Crystallography Open Database"}, "values": {"gap_slope_with_pressure_meV_per_GPa": -49.4, "gap_slope_with_log_volume_eV": 1.11, "least_direct_gap_slope_with_log_volume_eV": 0.87, "hydrostatic_bulk_modulus_GPa": 22.4}, "ground_state": {"method": "r²SCAN+rVV10", "program": "dft", "energy_above_hull_meV_per_atom": 196, "band_gap_eV": 2.82, "magnetic_order": "none"}, "notes_on_the_results": {"notes": ["With 2% less and more volume (steps of 0.02 in ln V), and the shape and atoms relaxed, the pressure changes by +0.48 and −0.42 GPa, which is a bulk modulus of 22.4 GPa. Each 1% of volume changes a by 0.51%, b by 0.16% and c by 0.31%, and the angles too.", "The r²SCAN+rVV10 gap changes by −22 meV when squeezed and by +22 meV when stretched, so dE/d ln V is 1.11 eV and dE/dP is −49.4 meV per GPa.", "The least direct gap changes by −20 meV when squeezed and by +15 meV when stretched, so its dE/d ln V is 0.87 eV and its dE/dP is −38.8 meV per GPa.", "A slope of under 1 eV in the volume is within the method's error, so even its sign is unsure."]}, "run_times": {"this_property": ["r²SCAN+rVV10 relaxation in a fixed cell, 9 runs (13 atoms, 240 k-points): from 7 s (1 step) to 21 s (7 steps) on 16 vCPUs (AMD EPYC), summing to 2.0 min.", "r²SCAN+rVV10 single point with band energies, 3 runs (13 atoms, 54 k-points): from 6 s (bands at 65 k-points) to 10 s (bands at 53 k-points) on 16 vCPUs (AMD EPYC), summing to 24 s.", "Together these used 39 vCPU-minutes."]}}